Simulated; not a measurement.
{"formula": "Ba2CuO2F2", "space_group": "I4/mmm", "property": "refractive index and optical absorption", "method": {"name": "r²SCAN by independent particles, moved to HSE06's gap, without excitons, local fields, phonons or spin–orbit coupling", "program": "dft", "known_error": "We have no test on magnets, and in our tests on 54 other crystals with direct gaps over 1.2 eV, it missed the refractive index measured below the gap by 3% on average."}, "notes": ["The onsets share the error of HSE06's gap. In our tests on nine magnetic oxides of copper, HSE06's gap was always wider than the measured one, by 1.4 eV on average.", "The remaining notes are on the crystal's structure and ground state.", "r²SCAN can choose the wrong magnetic order, or give one to a crystal that really has none."], "caution": "Some of these results are doubtful; see the notes after them.", "values": {"refractive_index_at_long_wavelengths": 1.96, "electronic_permittivity": 3.83, "refractive_index_at_589_nm": 2.07, "refractive_index_at_589_nm_by_polarisation": {"across c": 2.2, "along c": 1.76}, "birefringence_at_long_wavelengths": 0.313, "birefringence_at_589_nm": 0.442, "abbe_number": 9.5, "onset_of_direct_absorption_at_1_per_μm_eV": 3.53, "onset_above_band_gap_eV": 0.89, "onset_of_direct_absorption_at_10_per_μm_eV": 3.53, "direct_absorption_at_589_nm_per_μm": 0, "efficiency_of_an_ideal_solar_cell_0.5_μm_thick_by_direct_absorption_percent": 0.8}, "structure": {"cell": {"a": 3.916, "c": 14.592}, "sites": [["Ba", "4e", 0, 0, 0.3716], ["Cu", "2a", 0, 0, 0], ["O", "4c", 0, 0.5, 0], ["F", "4e", 0, 0, 0.1842]], "relaxed_in": "r²SCAN", "starting_structure": "a calculated one from the Open Quantum Materials Database"}, "ground_state": {"method": "r²SCAN", "program": "dft", "energy_above_hull_meV_per_atom": 7, "magnetic_order": "antiferromagnetic"}, "notes_on_the_results": {"notes": ["Every transition is moved up by 2.23 eV, which makes the least direct gap 3.53 eV, as in HSE06. The band gap in HSE06 is 2.65 eV, and without phonons nothing is absorbed between the two.", "The transition across r²SCAN's least direct gap is allowed: its Kane energy 2|p|²/m is 1.65 eV, as a mean over polarisations (2.5 across c and 0.00 along c).", "Some polarisation reaches 1 per μm at 3.53 eV, and at 6.90 eV all of them do, a spread of 3.37 eV. By axis, it is first reached at 3.53 eV across c and 6.90 eV along c. In between, the strongest absorption falls back to 1.3 per μm, at 6.20 eV.", "Up to 11 eV, the mean ε₂, smoothed by 0.1 eV, has 5 peaks, of which the lowest in energy and the most prominent are 9.9 at 3.6 eV, 1.0 at 5.2 eV, 1.1 at 6.9 eV and 3.2 at 10.5 eV.", "Sunlight (AM1.5G) offers 4.5 mA/cm² above the band gap of 2.65 eV, of which a film 500 nm thick on a mirror, with no reflection at its front, absorbs 0.4 by direct transitions. With only the radiative loss of a perfect absorber with that gap, a film's efficiency would be 0.8%. With so indirect a gap a real film also absorbs with a phonon's help, as silicon does, and could be far more efficient. That is as uncertain as the absorption near the edge.", "The shift exceeds the gap that it corrects, so the strength of the absorption near the edge is uncertain. Where that absorption is strong, the index is uncertain too, even at long wavelengths. In a magnet one shift for all transitions is crude, and those within an ion's own shell, which colour many such crystals, are missing.", "The remaining notes are on the crystal's structure and ground state.", "Without a U, the gap in r²SCAN of a compound with moments on an open d shell can be several times too narrow."]}, "run_times": {"this_property": ["HSE06 single point with band energies (14 atoms, 36 k-points, bands at 6 k-points, spin-polarised): 36 s on 16 vCPUs (AMD EPYC).", "r²SCAN single point with independent-particle optics, 2 runs (14 atoms, 200 k-points, spin-polarised): 31 s (1 k-point for the optics, 39 empty bands) and 21 min (67 empty bands, k·p interpolation between the k-points) on 16 vCPUs (AMD EPYC).", "Together these used 5.8 vCPU-hours."]}}